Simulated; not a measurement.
{"formula": "Pb6MoO6(BO3)2", "space_group": "Cmcm", "property": "phonon spectrum", "method": {"name": "harmonic phonons by finite displacements in r²SCAN+rVV10", "program": "The DFT code for the forces and phonopy 4.13 for the interpolation, with our own scripts for the force constants and sums", "known_error": "In our tests of r²SCAN on insulators without moments, the highest optical frequency at Γ, without any longitudinal shift, was typically 1.3% from the measured one (91 crystals) and the entropy at 298 K 1.2% (62), with nine in ten within about 6 and 4%, but one soft polar mode was 30% too low."}, "notes": ["The force constants are from frozen waves at 6 distinct wavevectors, on a superlattice that is at least 12 Å across.", "The LO–TO splitting is from Born charges and ε∞ found by perturbation theory with r²SCAN.", "The optical frequencies at Γ are without the shift of the longitudinal modes.", "The sums over the modes are given whether or not the crystal survives to each temperature, and leave out anharmonicity and thermal expansion.", "An instability between the calculated wavevectors could be missed, as could a weak one to a uniform strain.", "The Debye temperature is that of a Debye spectrum with the same mean frequency, and can lie far from the usual one, which rests on the sound waves.", "The dispersion's lines are in the reciprocal axes of the conventional cell, and run from Γ up to the wave that doubles the primitive cell. A point with * is interpolated, which is least sure for the lowest branches, and can make a real mode imaginary. At ζ = 0 the longitudinal modes have their shift for that direction. Only the lowest and the highest modes are listed, and … stands for the rest.", "Wavevectors q are in the reciprocal axes of the conventional cell.", "The vibrations are calculated without spin–orbit coupling, which can shift them with such heavy atoms.", "The remaining notes are on the crystal's structure and ground state.", "The gap in r²SCAN+rVV10 is typically 20 to 30% too narrow, by our tests."], "caution": "Some of these results are doubtful; see the notes after them.", "values": {"has_imaginary_modes": null, "highest_frequency_cm-1": 1313, "optical_frequencies_at_gamma_cm-1": [33, 33, 33, 38, 39, 41, 44, 46, 54, 55, 57, 58, 60, 63, 64, 65, 67, 67, 68, 70, 75, 75, 75, 76, 78, 79, 79, 80, 82, 82, 91, 91, 95, 98, 102, 104, 110, 111, 111, 119, 121, 124, 125, 126, 129, 137, 143, 144, 145, 148, 158, 170, 174, 184, 185, 187, 189, 191, 195, 198, 235, 244, 253, 258, 264, 267, 268, 274, 279, 298, 306, 308, 309, 312, 314, 314, 314, 333, 334, 335, 343, 354, 386, 405, 411, 440, 441, 474, 493, 503, 517, 558, 568, 568, 570, 600, 605, 610, 610, 694, 695, 741, 741, 782, 786, 789, 796, 802, 843, 887, 889, 914, 914, 926, 927, 1188, 1192, 1218, 1222, 1242, 1248, 1248, 1309], "highest_longitudinal_frequency_at_gamma_cm-1": 1313, "frequencies_at_zone_boundary_cm-1": {"q = (1, 0, 0)": [10, 15, 33, 35, 36, 39, 40, 40, 44, 46, 48, 51, 52, 54, 55, 63, 64, 64, 66, 66, 67, 68, 70, 70, 73, 73, 75, 76, 78, 85, 89, 92, 92, 92, 93, 94, 96, 98, 100, 100, 103, 109, 113, 118, 120, 122, 128, 133, 134, 137, 145, 145, 147, 149, 169, 179, 187, 187, 191, 194, 194, 204, 204, 239, 240, 262, 263, 265, 270, 275, 285, 298, 302, 306, 308, 308, 309, 310, 312, 322, 335, 337, 341, 349, 356, 365, 411, 436, 439, 440, 479, 484, 508, 512, 558, 567, 571, 574, 598, 605, 609, 613, 694, 695, 741, 742, 786, 788, 796, 802, 823, 836, 887, 889, 915, 915, 926, 927, 1186, 1191, 1229, 1246, 1246, 1250, 1261, 1297], "q = (0, 0, 1/2)": [16, 16, 26, 26, 38, 38, 40, 40, 43, 43, 51, 51, 53, 53, 59, 59, 63, 63, 66, 66, 70, 70, 70, 70, 73, 73, 76, 76, 84, 84, 84, 84, 88, 88, 90, 90, 101, 101, 103, 103, 117, 117, 119, 119, 121, 121, 129, 129, 137, 137, 147, 147, 165, 165, 172, 172, 181, 181, 188, 188, 192, 192, 213, 213, 259, 259, 265, 265, 271, 271, 272, 272, 306, 306, 310, 310, 312, 312, 313, 313, 334, 334, 339, 339, 380, 380, 407, 407, 440, 440, 490, 490, 520, 520, 564, 564, 569, 569, 605, 605, 608, 608, 695, 695, 741, 741, 784, 784, 792, 792, 836, 836, 888, 888, 914, 914, 926, 926, 1190, 1190, 1220, 1220, 1245, 1245, 1303, 1303], "q = (1, 0, 1/2)": [29, 29, 35, 35, 37, 37, 43, 43, 43, 43, 50, 50, 50, 50, 58, 58, 61, 61, 65, 65, 66, 66, 72, 72, 78, 78, 81, 81, 82, 82, 84, 84, 87, 87, 92, 92, 98, 98, 101, 101, 106, 106, 114, 114, 123, 123, 128, 128, 136, 136, 146, 146, 154, 154, 170, 170, 179, 179, 191, 191, 199, 199, 218, 218, 256, 256, 271, 271, 272, 272, 293, 293, 304, 304, 306, 306, 309, 309, 314, 314, 336, 336, 351, 351, 358, 358, 416, 416, 437, 437, 499, 499, 503, 503, 563, 563, 572, 572, 603, 603, 609, 609, 694, 694, 741, 741, 789, 789, 798, 798, 824, 824, 888, 888, 915, 915, 926, 926, 1187, 1187, 1241, 1241, 1248, 1248, 1280, 1280], "q = (1/2, 1/2, 1/2)": [36, 36, 39, 39, 41, 41, 45, 45, 47, 47, 50, 50, 56, 56, 59, 59, 61, 61, 65, 65, 68, 68, 69, 69, 76, 76, 78, 78, 82, 82, 84, 84, 88, 88, 90, 90, 95, 95, 105, 105, 108, 108, 110, 110, 117, 117, 124, 124, 132, 132, 137, 137, 178, 178, 181, 181, 186, 186, 189, 189, 206, 206, 210, 210, 251, 251, 262, 262, 273, 273, 277, 277, 298, 298, 308, 308, 317, 317, 319, 319, 337, 337, 357, 357, 367, 367, 420, 420, 426, 426, 493, 493, 507, 507, 567, 567, 567, 567, 605, 605, 606, 606, 722, 722, 722, 722, 783, 783, 801, 801, 826, 826, 888, 888, 920, 920, 920, 920, 1201, 1201, 1203, 1203, 1258, 1258, 1263, 1263], "q = (1/2, 1/2, 0)": [36, 37, 38, 40, 42, 43, 45, 45, 46, 49, 52, 54, 54, 56, 59, 62, 65, 65, 66, 66, 67, 68, 69, 70, 70, 70, 71, 78, 79, 80, 80, 84, 85, 88, 90, 93, 98, 100, 101, 102, 107, 107, 108, 111, 118, 122, 123, 127, 133, 133, 137, 145, 176, 177, 178, 179, 184, 185, 185, 190, 197, 200, 220, 223, 251, 251, 252, 268, 271, 271, 276, 279, 298, 298, 309, 313, 313, 317, 317, 323, 339, 342, 343, 352, 367, 379, 414, 418, 430, 446, 481, 486, 501, 515, 564, 565, 571, 571, 601, 602, 608, 609, 721, 722, 723, 723, 780, 785, 803, 805, 819, 829, 887, 889, 920, 920, 920, 920, 1199, 1201, 1202, 1205, 1249, 1254, 1265, 1272]}, "dispersion_cm-1": {"(ζ, 0, 0)": {"ζ = 0": [0, 0, 0, 33, 33, 33, 38, 39, 41, 44, 46, 54, 55, 57, 58, 60, 63, "…", 1242, 1248, 1248, 1260, 1309], "ζ = 1/2*": [7, 9, 29, 34, 35, 35, 37, 40, 40, 45, 46, 52, 55, 55, 55, 61, "…", 1244, 1247, 1250, 1261, 1303], "ζ = 1": [10, 15, 33, 35, 36, 39, 40, 40, 44, 46, 48, 51, 52, 54, 55, "…", 1245, 1246, 1250, 1261, 1297]}, "(0, ζ, 0)": {"ζ = 0": [0, 0, 0, 33, 33, 33, 38, 39, 41, 44, 46, 55, 55, 57, 58, 60, 63, "…", 1222, 1242, 1248, 1248, 1313], "ζ = 1/2*": [32, 37, 37, 39, 42, 42, 45, 46, 48, 50, 53, 56, 57, 57, 59, "…", 1206, 1250, 1253, 1265, 1272], "ζ = 1": [10, 15, 33, 35, 36, 39, 40, 40, 44, 46, 48, 51, 52, 54, 55, "…", 1245, 1246, 1250, 1261, 1297]}, "(0, 0, ζ)": {"ζ = 0": [0, 0, 0, 33, 33, 33, 39, 41, 41, 44, 46, 54, 55, 57, 58, 60, 63, "…", 1222, 1242, 1248, 1298, 1309], "ζ = 1/4*": [7, 14, 22, 25, 36, 37, 38, 41, 42, 46, 47, 51, 56, 57, 59, "…", 1221, 1243, 1247, 1300, 1307], "ζ = 1/2": [16, 16, 26, 26, 38, 38, 40, 40, 43, 43, 51, 51, 53, 53, 59, 59, 63, 63, 66, 66, 70, 70, 70, 70, 73, 73, 75, 75, 84, 84, "…", 927, 927, 1190, 1190, 1220, 1220, 1245, 1245, 1303, 1303]}}, "density_of_states": {"bin_width_cm-1": 100, "percent_of_modes": [30, 18, 9, 10, 5, 5, 4, 5, 4, 3, 0, 2, 5, 0]}, "mean_frequency_cm-1": 354, "mean_frequency_by_element_cm-1": {"Pb": 85, "Mo": 276, "B": 872, "O": 408}, "debye_temperature_of_the_mean_frequency_K": 678, "widest_gap_cm-1": 259, "branch_groups": [{"branches": 80, "range_cm-1": [0, 326], "kinetic_energy_percent": {"O": 48, "Pb": 44}}, {"branches": 6, "range_cm-1": [333, 386], "kinetic_energy_percent": {"O": 90}}, {"branches": 4, "range_cm-1": [405, 465], "kinetic_energy_percent": {"O": 94}}, {"branches": 4, "range_cm-1": [474, 523], "kinetic_energy_percent": {"O": 95}}, {"branches": 4, "range_cm-1": [558, 574], "kinetic_energy_percent": {"O": 88, "B": 11}}, {"branches": 4, "range_cm-1": [598, 613], "kinetic_energy_percent": {"O": 93}}, {"branches": 4, "range_cm-1": [694, 742], "kinetic_energy_percent": {"B": 74, "O": 25}}, {"branches": 6, "range_cm-1": [780, 843], "kinetic_energy_percent": {"O": 78, "Mo": 22}}, {"branches": 2, "range_cm-1": [887, 889], "kinetic_energy_percent": {"O": 100}}, {"branches": 4, "range_cm-1": [914, 927], "kinetic_energy_percent": {"O": 99}}, {"branches": 8, "range_cm-1": [1186, 1313], "kinetic_energy_percent": {"B": 74, "O": 26}}], "zero_point_energy_meV_per_atom": 65.8, "vibrational_free_energy_meV_per_atom": {"50 K": 65, "100 K": 61, "200 K": 43, "298 K": 18, "600 K": -96, "1000 K": -300}, "vibrational_entropy_J_per_K_mol_atoms": {"50 K": 5.0, "100 K": 11.5, "200 K": 21.2, "298 K": 28.3, "600 K": 43.0, "1000 K": 54.9}, "isochoric_heat_capacity_J_per_K_mol_atoms": {"50 K": 7.2, "100 K": 11.7, "200 K": 16.4, "298 K": 19.1, "600 K": 22.6, "1000 K": 24.0}, "isochoric_specific_heat_at_298_K_J_per_g_K": 0.258, "mean_on_site_force_constant_N_per_m": {"Pb": 132, "Mo": 919, "B": 585, "O": 237}, "rms_displacement_along_one_axis_at_298_K_Å": null, "rms_displacement_along_one_axis_at_0_K_Å": null, "rms_displacement_by_axis_at_298_K_Å": null}, "structure": {"cell": {"a": 18.364, "b": 6.279, "c": 11.717}, "sites": [["Pb", "8g", 0.2074, 0.2017, 0.25], ["Pb", "16h", 0.1042, 0.2621, 0.5918], ["Mo", "4c", 0, 0.2295, 0.25], ["B", "8e", 0.2466, 0, 0], ["O", "8e", 0.1709, 0, 0], ["O", "8f", 0, 0.0684, 0.1264], ["O", "8g", 0.0774, 0.4008, 0.25], ["O", "8g", 0.1465, 0.8728, 0.25], ["O", "16h", 0.2164, 0.4428, 0.5971]], "relaxed_in": "r²SCAN+rVV10", "starting_structure": "a calculated one from the Materials Project"}, "ground_state": {"method": "r²SCAN+rVV10", "program": "dft", "energy_above_hull_meV_per_atom": 0, "magnetic_order": "none"}, "notes_on_the_results": {"notes": ["The zone's boundary is listed only where a wave doubles the cell. The softest mode there has 87% of its kinetic energy on Pb and 12% on O, and moves the atoms mostly along c.", "A mode at Γ or on the zone's boundary is too soft, beside the calculation's noise, to be sure of its frequency or that it's real, so the displacements are unsettled and may be far off, and the sums at 50 to 200 K are less sure than the rest."]}, "run_times": {"this_property": ["r²SCAN+rVV10 single point, 159 runs: from 22 s (42 atoms, 48 k-points) to 3.6 min (84 atoms, 24 k-points) on 16 vCPUs, summing to 3.4 h.", "r²SCAN DFPT permittivity and Born charges with their ground state (42 atoms, 24 k-points, further k-points of its own for the field's response): 38 s on 16 vCPUs (AMD EPYC).", "phonopy, phonon spectrum and thermal properties from given force constants (42 atoms): 23 s on 4 vCPUs (Intel Xeon).", "phonopy, phonon density of states from given force constants (42 atoms): 3 s on 4 vCPUs (Intel Xeon).", "phonopy, phonon dispersion from given force constants (42 atoms): 2 s on 4 vCPUs (Intel Xeon).", "Together these used 54 vCPU-hours."]}}